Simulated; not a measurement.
{"formula": "Hf3CoNi2", "space_group": "P4/mmm", "property": "Bader charges", "method": {"name": "r²SCAN, with Bader's analysis of the density", "program": "our DFT code", "known_error": "In our tests on over 100 crystals, our DFT code's and VASP's mean charges of an element differed by 0.01 e in the median, and by about 0.3 e at most, in perchlorates, where our DFT code's match a calculation with all the electrons."}, "notes": ["A Bader charge is not an oxidation state: in a salt it's usually smaller, and in an alloy it also counts how the atoms share the space.", "Our own script averages the atoms' charges, and gives any maximum of the density on a bond between two like atoms of a non-metal or metalloid to those atoms.", "Electrons between the atoms, as in an electride, count as an atom's unless the density has a maximum there.", "The values leave out spin–orbit coupling.", "The remaining notes are on the crystal's structure and ground state.", "r²SCAN puts the magnetic metals Cr, Fe and Co too low in energy beside many of their compounds, so one that has been made can seem unstable, most of all where that element is among its competing phases.", "r²SCAN can give a metal moments that are too large, or that the real one lacks, and can choose the wrong order."], "values": {"mean_charges_e": {"Hf": 1.38, "Co": -1.33, "Ni": -1.41}, "mean_basin_volumes_Å3": {"Hf": 14.2, "Co": 17.4, "Ni": 17.5}}, "structure": {"cell": {"a": 3.15, "c": 9.563}, "sites": [["Hf", "1a", 0, 0, 0], ["Hf", "2g", 0, 0, 0.3337], ["Co", "1d", 0.5, 0.5, 0.5], ["Ni", "2h", 0.5, 0.5, 0.1695]], "relaxed_in": "r²SCAN", "starting_structure": "a calculated one from the Alexandria database"}, "ground_state": {"method": "r²SCAN", "program": "our DFT code", "energy_above_hull_meV_per_atom": 82, "magnetic_order": "ferromagnetic"}, "run_times": {"this_property": ["Our DFT code, r²SCAN single point with Bader charges (6 atoms, 968 k-points, spin-polarised): 52 s on 4 vCPUs (AMD EPYC)."]}}